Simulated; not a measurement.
{"what": "the N 1s and Ga 2p XPS lines at a defect", "defect": "a dangling bond on N, backed by three Ga", "place": "1.1 Å into the GaN from interface 2, the N face, (000-1), of GaN under SiO₂", "stack": "SiO₂ on the polar faces of GaN", "series": ["XPS lines: the dangling bonds of one stack, in a stack of SiO₂ on the polar faces of GaN"], "model": "The clean cell has 266 atoms and is 11.5 × 11.5 Å in the plane. It repeats 12 Å of GaN and 13 Å of amorphous SiO₂, with no vacuum. In the plane the GaN has r²SCAN's lattice constant (a = 3.184 Å). The film is one small, fully bonded network of about 2.3 g/cm³, which stands in for the glass. Interface 1 has 12 Ga–O bonds to the film. Interface 2 has seven N–Si and four N–Ga bonds to the film, with four Ga atoms in the film beside it. Both faces' bonding was chosen by counting electrons, to fill every bond and to offset the crystal's polarisation. The cell has one threefold Ga atom and three threefold O atoms. The cell is one of 48 networks that were annealed by switching bonds under a model of springs, with six H atoms on chosen sorts of site. The learned potential PET-MAD relaxed the lowest, and r²SCAN chose among eight for a low energy, a clean gap, a small field in the channel and a usual density. The cell was aged until 47 anneals and pushes with PET-MAD proposed nothing that r²SCAN put 0.01 eV lower. r²SCAN then relaxed its atoms and its period. A real interface has many local structures, and this is only one.", "method": "XPS binding energies by ΔSCF in VASP 6.6.1, with plane waves to 420 eV and PAW potentials, in the screened hybrid HSE06, the meta-GGA r²SCAN and the GGA PBEsol, each self-consistent. A binding energy is the total energy with one core electron taken from one atom, less the ground state's, with the atoms held. The valence electrons relax about the hole. The hole is spherical and has no spin, and the other core electrons are frozen, so there are no multiplets, spin–orbit splittings, satellites or widths. The structures were relaxed beforehand in our DFT code's HSE06. The runs have the one k-point (¼, ¼, ¼). The electron leaves the cell, and the hole's periodic images are removed by this study's own solution of Komsa and Pasquarello's model, with the layers' calculated optical permittivities. That leaves a lone hole at its nearest interface, with the thick layer on each side going on for ever, and with any layer of under 8.5 Å between them as it is. No layer has free carriers. The defect has the lowest form that a search found near its site, from starts that were built by rule or proposed by learned potentials. It's named as it was built, and its bonds show what it became. Only a few of the added and near atoms have a hole. Most near ones were picked for a bond to an added atom or for the largest change of their potential in our DFT code, so they aren't typical. Each charge has the spin that a search for lower electronic states found in our DFT code, and keeps it with the hole. Of the charges that stayed at the defect, those given are up to three that HSE06 has lowest as the Fermi level crosses the gap of GaN, with the one at its top, and the neutral one of a bare O vacancy. None under −4 was tried, and those over +4 only for some impurities and added protons. The defect's own images are removed by that model too, with static permittivities, and its cell is lined up with the clean stack at the far atoms. The PAW files are Ga_d, H, N, O and Si_GW. VASP's warning from BRMIX comes once, as a charged cell's run starts from neutral atoms' densities, and is harmless there. Where mixing didn't settle, a run went on by direct minimisation, and any error from FEXCP is that first try's.", "known_errors": "Against measurements, this study's HSE06 values (r²SCAN's at metals) were off on average by 0.32 eV (28.4%) in 55 shifts of atoms at interfaces or defects (with the right sign in 50 of the 51 of 0.3 eV or more), 0.33 eV (12.1%) in 16 shifts between layers (with the right sign in 16 of the 16 of 0.3 eV or more) and 0.42 eV (42% of a typical shift of 1 eV) in 38 lines counted from another element's or from a metal's Fermi level. Our marks are 25% with nine right signs in ten for each of the first two groups, and 0.5 eV for the third. By those, the first misses. Without GeO₂'s values, whose miss led us to change Ge's PAW file, the first group was 0.29 eV (26.6%) off, and the first misses. 49 more measured values have no calculated one. A measured peak's assignment to a bonding is itself often inferred, and some were measured on another shell, as Ga's and Ge's 3d. Of the shifts in the first two groups, Ga's 6 were 0.39 eV (55%) off, too small. As a test of the frozen core, HSE06's shifts between gas molecules were set against all-electron ΔSCF in PySCF: N 1s was, on average over 5 shifts, 0.07 eV (2%) off; Ga 2p was, on average over 2 shifts, 0.08 eV (5%) too large. In r²SCAN, a cell of twice the area moved six shifts in three clean stacks by up to 0.04 eV (4% of a shift of 1 eV), and a 4 × 4 mesh of k-points by up to 0.01. A shift between two layers includes this model's interface dipole. Its error can only be judged from the band offsets, which have the functional's own error too. In our DFT code's HSE06 its barrier for holes from GaN into amorphous SiO₂, at its (0001) face, is 1.16 eV (53%) under the median of 4 laboratories' measurements, which span 1.4 eV. In our DFT code's HSE06 its barrier for holes from GaN into amorphous SiO₂, at its (000-1) face, is 1.60 eV (60%) under the median of 2 laboratories' measurements, which span 1.1 eV. Over this study's defects the size checks average 0.02, 0.03 and 0.07 eV at charges 0, ±1 and ±2 (about 9, 3 and 6% of the initial-state changes), though far-reaching forms have none. At ±3 and ±4, where few have one, the correction for the defect's images averages 0.4 eV (25%). No higher charge has one, so those are the least sure. ", "notes": ["An unpaired electron splits the lines of the atoms that it lies on, and the values are of the mean.", "No value is given where it wasn't run, as r²SCAN's hole had drawn electrons into an empty level. That is so in HSE06 for N7 in charge 0.", "No value is given where the hole pulls an empty level under the filled ones, and draws electrons into it, which sudden photoemission need not do. That is so in r²SCAN and PBEsol for N7 in charge 0, and in PBEsol for Ga20 in charge 0."], "conventions": "A shift is positive where the binding energy is higher, and counts from a layer's mean line in the clean stack: N 1s and Ga 2p from that of the GaN. A mean line is that of the layer's regular inner atoms, with their mean initial state and the mean screening of up to three of them. A shift's initial-state part is that of the core's Kohn–Sham level in the ground state, and its final-state part is the rest, which comes from how the hole is screened. Each binding energy is calculated as a difference from the same line in a gas, and put on an absolute scale by the measured N 1s at 405.56 eV in NH₃ (as given in Huang, J. Chem. Theory Comput., 20, 7990, 2024). A shift uses no measured value. The valence edge of GaN is its bulk's, at the layer's middle in the clean stack, in each functional's own bands, and a crystal's includes spin–orbit coupling. Its distance from this cell's last filled level is our DFT code's, with r²SCAN's for PBEsol. A measurement from the Fermi level is higher by that level's height over the edge. An IAO charge is an atom's charge in our DFT code's intrinsic atomic orbitals, in HSE06, without the hole. Atoms keep their numbers in the clean stack. A depth counts from the plane that divides two layers, which an interface's own atoms can lie on either side of. Interface 1 is the Ga face, (0001), of GaN under SiO₂. Interface 2 is the N face, (000-1), of GaN under SiO₂. Added atoms follow the last. A change is an atom's binding energy with the defect, less its own in the clean stack. Places in Å count from the defect's centre, with z across the layers. A size check is what a cell of twice the area, relaxed again, would add to a line's initial-state part, going by the potential at that atom in our DFT code's HSE06. The values don't include it.", "mean_lines_of_the_clean_stack": [{"line": "Ga 2p", "layer": "GaN", "inner_atoms": 45, "of_which_a_hole_counts_in_the_mean": 1, "shift_eV": "the zero", "Ga 2p binding energy from the valence edge of GaN, less that of gaseous GaCl₃ from the vacuum, eV": {"HSE06": -11.11, "r²SCAN": -10.52, "PBEsol": -10.16}, "standard_deviation_of_their_initial_state_shifts_in_PBEsol_eV": 0.11, "slope_of_the_layer's_initial_state_shifts_along_z_in_PBEsol_eV_per_nm": -0.02, "part of the line that is screening by the other layers, in the continuum model, eV": 0.05}, {"line": "N 1s", "layer": "GaN", "inner_atoms": 45, "of_which_a_hole_counts_in_the_mean": 1, "shift_eV": "the zero", "N 1s binding energy from the valence edge of GaN, eV": {"HSE06": 395.29, "r²SCAN": 395.77, "PBEsol": 396.26}, "standard_deviation_of_their_initial_state_shifts_in_PBEsol_eV": 0.08, "slope_of_the_layer's_initial_state_shifts_along_z_in_PBEsol_eV_per_nm": -0.02, "part of the line that is screening by the other layers, in the continuum model, eV": 0.05}], "the_same_atoms_in_the_clean_stack": [{"atom": "N7", "place": "0.9 Å into the GaN from interface 2", "bonds_angstrom": {"H173": 1.025, "Ga25": 1.926, "Ga19": 1.927, "Ga20": 1.927}, "iao_charge": -0.83, "N 1s shift, eV": {"HSE06": 0.56, "r²SCAN": 0.6, "PBEsol": 0.51}, "parts_of_PBEsol's_shift_eV": {"initial_state": -0.1, "final_state": 0.61}}, {"atom": "Ga20", "place": "1.5 Å into the GaN from interface 2", "bonds_angstrom": {"N8": 1.901, "N4": 1.912, "N35": 1.912, "N7": 1.927}, "iao_charge": 0.87, "Ga 2p shift, eV": {"HSE06": -0.08, "r²SCAN": -0.06, "PBEsol": -0.06}, "parts_of_PBEsol's_shift_eV": {"initial_state": -0.16, "final_state": 0.1}}], "with_the_defect": [{"charge": "0", "net_spin_moment_mu_B": 1, "hirshfeld_spins_in_dft's_HSE06": {"N7": 0.76}, "Fermi levels at which our DFT code's HSE06 has it lowest of the charges that stayed at the defect, in eV over the valence edge of GaN where that layer comes nearest, in a gap of 3.21 eV": [0.0, 1.71], "place": "1.1 Å into the GaN from interface 2", "atoms_with_a_hole": [{"atom": "N7", "which": "0.0 Å from the defect's centre", "place": "1.1 Å into the GaN from interface 2", "bonds_angstrom": {"Ga19": 1.907, "Ga25": 1.912, "Ga20": 1.913}, "bond_angles_degrees": [117, 117, 117], "iao_charge": -0.57, "size_check_eV": 0.0}, {"atom": "Ga20", "which": "1.9 Å from the defect's centre", "place": "1.5 Å into the GaN from interface 2", "bonds_angstrom": {"N8": 1.892, "N4": 1.904, "N7": 1.913, "N35": 1.915}, "iao_charge": 0.86, "Ga 2p shift, eV": {"HSE06": -0.11, "r²SCAN": -0.17}, "change_eV": {"HSE06": -0.03, "r²SCAN": -0.11}, "size_check_eV": 0.0}], "near_atoms_angstrom": {"N7": [0.0, 0.0, 0.0], "Ga19": [-0.44, -1.84, 0.26], "Ga25": [1.81, 0.52, 0.33], "Ga20": [-1.35, 1.29, 0.43], "Ga52": [-0.01, -0.03, 2.89], "N34": [-0.45, -1.81, 2.24], "N40": [1.76, 0.52, 2.29], "N35": [-1.34, 1.27, 2.34], "O159": [0.11, -1.81, -2.39], "N8": [-0.95, 2.96, -0.36], "N10": [2.19, 2.26, -0.41], "N12": [-2.17, -2.28, -0.5], "N4": [-3.1, 0.8, -0.15], "N9": [3.12, -0.74, -0.2], "N14": [0.97, -3.05, -0.25], "O171": [-1.67, 0.66, -2.7], "H176": [-3.0, 0.81, -1.16]}, "PBEsol's initial-state changes of the near atoms' lines, with no hole, eV": {"N7 1s": 0.47, "Ga19 2p": -0.08, "Ga25 2p": -0.02, "Ga20 2p": -0.03, "Ga52 2p": -0.01, "N34 1s": 0.01, "N40 1s": 0.05, "N35 1s": 0.02, "O159 1s": -0.01, "N8 1s": -0.02, "N10 1s": 0.0, "N12 1s": -0.05, "N4 1s": -0.01, "N9 1s": -0.01, "N14 1s": -0.05, "O171 1s": -0.09}}, {"charge": "−1", "net_spin_moment_mu_B": 0, "Fermi levels at which our DFT code's HSE06 has it lowest of the charges that stayed at the defect, in eV over the valence edge of GaN where that layer comes nearest, in a gap of 3.21 eV": [1.72, 3.21], "place": "1.0 Å into the GaN from interface 2", "atoms_with_a_hole": [{"atom": "N7", "which": "0.0 Å from the defect's centre", "place": "1.0 Å into the GaN from interface 2", "bonds_angstrom": {"Ga20": 1.835, "Ga25": 1.836, "Ga19": 1.838}, "bond_angles_degrees": [115, 115, 115], "iao_charge": -0.92, "N 1s shift, eV": {"HSE06": -2.11, "r²SCAN": -2.02, "PBEsol": -1.93}, "parts_of_PBEsol's_shift_eV": {"initial_state": -2.08, "final_state": 0.15}, "change_eV": {"HSE06": -2.68, "r²SCAN": -2.62, "PBEsol": -2.45}, "parts_of_PBEsol's_change_eV": {"initial_state": -1.98, "final_state": -0.47}, "size_check_eV": 0.0}, {"atom": "Ga20", "which": "1.8 Å from the defect's centre", "place": "1.6 Å into the GaN from interface 2", "bonds_angstrom": {"N7": 1.835, "N8": 1.917, "N4": 1.931, "N35": 1.942}, "iao_charge": 0.84, "Ga 2p shift, eV": {"HSE06": -1.19, "r²SCAN": -1.13, "PBEsol": -1.07}, "parts_of_PBEsol's_shift_eV": {"initial_state": -1.13, "final_state": 0.06}, "change_eV": {"HSE06": -1.11, "r²SCAN": -1.07, "PBEsol": -1.01}, "parts_of_PBEsol's_change_eV": {"initial_state": -0.96, "final_state": -0.05}, "size_check_eV": -0.01}], "near_atoms_angstrom": {"N7": [0.0, 0.0, 0.0], "Ga20": [-1.29, 1.2, 0.51], "Ga25": [1.73, 0.47, 0.4], "Ga19": [-0.42, -1.76, 0.32], "Ga52": [0.0, -0.05, 2.91], "N34": [-0.45, -1.86, 2.33], "N40": [1.79, 0.49, 2.4], "N35": [-1.35, 1.26, 2.45], "N8": [-0.95, 2.92, -0.26], "O159": [0.13, -1.89, -2.47], "N10": [2.2, 2.23, -0.33], "N4": [-3.08, 0.77, -0.05], "N12": [-2.16, -2.3, -0.42], "N9": [3.11, -0.75, -0.11], "N14": [0.96, -3.06, -0.19], "O171": [-1.66, 0.61, -2.7], "H176": [-2.99, 0.79, -1.06]}, "PBEsol's initial-state changes of the near atoms' lines, with no hole, eV": {"N7 1s": -1.98, "Ga20 2p": -0.96, "Ga25 2p": -0.92, "Ga19 2p": -0.91, "Ga52 2p": -0.54, "N34 1s": -0.64, "N40 1s": -0.65, "N35 1s": -0.64, "N8 1s": -0.55, "O159 1s": -0.72, "N10 1s": -0.5, "N4 1s": -0.49, "N12 1s": -0.51, "N9 1s": -0.47, "N14 1s": -0.47, "O171 1s": -0.67}}], "agreement_of_the_functionals_on_the_changes": {"margin": 0.1, "all methods": {"on_each_atom's_sign": {"agree": 2, "disagree": 0, "too_close_to_tell": 1}, "on_each_pair's_order": {"agree": 3, "disagree": 0}}, "r²SCAN against HSE06": {"on_each_atom's_sign": {"agree": 2, "disagree": 0, "too_close_to_tell": 1}, "on_each_pair's_order": {"agree": 3, "disagree": 0}, "mean_difference": 0.00667, "mean_absolute_difference_as_percent_of_the_mean_size": 4.7, "mean_absolute_difference_in_changes_between_atoms_as_percent_of_their_mean_size": 5.3}, "PBEsol against HSE06": {"on_each_atom's_sign": {"agree": 2, "disagree": 0}, "on_each_pair's_order": {"agree": 1, "disagree": 0}, "mean_difference": 0.165, "mean_absolute_difference_as_percent_of_the_mean_size": 8.7, "mean_absolute_difference_in_changes_between_atoms_as_percent_of_their_mean_size": 8.3}}, "median minutes for one hole on 32 CPUs, with each functional starting from the last one's orbitals": {"PBEsol": 6.9, "r²SCAN": 7.2, "HSE06": 51.3}, "run_times": ["single points of the ground state in VASP, in PBEsol, then r²SCAN, then HSE06, 3 runs (265 to 266 atoms): 4,218 to 6,855 s each on 32 vCPUs (AMD EPYC, Intel Xeon).", "single points with a core hole in VASP, in PBEsol, then r²SCAN, then HSE06, 7 runs (265 to 266 atoms): 2,663 to 9,400 s each on 32 vCPUs (AMD EPYC, Intel Xeon).", "single points with a core hole in VASP, in PBEsol, then r²SCAN (265 atoms): 2,855 s on 32 vCPUs (AMD EPYC)."]}